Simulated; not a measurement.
{"formula": "Tl6TeO12", "space_group": "R-3", "property": "elastic stiffness", "method": {"name": "r²SCAN, from the stresses under strains of about 2% with the atoms relaxed, at 0 K", "program": "dft", "known_error": "In our tests of r²SCAN on semiconductors and insulators without moments, the bulk modulus was typically 6% from the measured one (167 crystals), and the shear modulus 4%, mostly too high (57)."}, "notes": ["The constants are the independent ones, in Voigt's notation, with x along a and y in the plane of a and b.", "The first three moduli are a polycrystal's, as Hill's means of Reuss's and Voigt's bounds, and they give the sound speeds and the Debye temperature. The hydrostatic bulk modulus is a single crystal's, in the limit of zero pressure. The minimum conductivity is Cahill's estimate of what vibrations alone would carry in the same solid fully disordered, at high temperature, and isn't the crystal's.", "An elastically stable crystal can still have unstable vibrations.", "The values leave out spin–orbit coupling."], "caution": "The crystal's structure or ground state is in some doubt; see the notes after the results.", "values": {"bulk_modulus_GPa": 137, "shear_modulus_GPa": 43.1, "young_modulus_GPa": 117, "poisson_ratio": 0.36, "elastically_stable": true, "elastic_constants_GPa": {"C11": 201, "C12": 118, "C13": 105, "C33": 178, "C44": 50.0, "C14": -10.1, "C15": 9.6}, "density_g_per_cm3": 9.91, "hydrostatic_bulk_modulus_GPa": 136, "bulk_modulus_bounds_GPa": [136, 138], "shear_modulus_bounds_GPa": [41.3, 45.0], "universal_anisotropy_index": 0.46, "bulk_over_shear_modulus": 3.17, "young_moduli_along_x_y_z_GPa": [108, 108, 108], "linear_compressibilities_along_x_y_z_per_TPa": [2.1, 2.1, 3.14], "longitudinal_sound_speed_km_per_s": 4.43, "transverse_sound_speed_km_per_s": 2.09, "mean_sound_speed_km_per_s": 2.35, "debye_temperature_K": 293, "minimum_lattice_thermal_conductivity_W_per_m_K": 0.84}, "structure": {"cell": {"a": 9.711, "c": 9.519}, "sites": [["Tl", "18f", 0.0445, 0.2581, 0.6509], ["Te", "3a", 0, 0, 0], ["O", "18f", 0.0226, 0.2244, 0.399], ["O", "18f", 0.0387, 0.1833, 0.8885]], "relaxed_in": "r²SCAN", "starting_structure": "a measured one from the Crystallography Open Database"}, "ground_state": {"method": "r²SCAN", "program": "dft", "energy_above_hull_meV_per_atom": 0, "magnetic_order": "none"}, "notes_on_the_results": {"notes": ["The remaining notes are on the crystal's structure and ground state.", "In r²SCAN, a gap as narrow as this crystal's is often half the real one, or less."]}, "run_times": {"this_property": ["r²SCAN relaxation in a fixed cell for the elastic constants, 4 runs (19 atoms, 11×11×11 k-mesh): from 7.2 min (6 steps) to 9.8 min (7 steps) on 16 vCPUs (AMD EPYC), summing to 33 min."]}}